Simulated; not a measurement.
{"formula": "ScTaS4", "space_group": "P2/m", "property": "effective masses", "method": {"name": "r²SCAN+rVV10 without spin–orbit coupling or phonons, as the bare bands' conductivity masses, averaged over each edge's carriers at 300 K", "program": "The DFT code and BoltzTraP2 26.3.1"}, "notes": ["The layers lie in the ab plane.", "A carrier's mass is the harmonic mean over directions.", "The distance to the next band is the least at one k-point, among the states within 0.1 eV of the edge.", "Spin–orbit coupling on its heavy atoms can change the masses markedly.", "Coordinates of k are in the reciprocal axes of the conventional cell."], "caution": "Some of these results are doubtful; see the notes after them.", "values": {"electron_mass_mₑ": 0.4, "electron_masses_by_direction_mₑ": {"along b": 0.15, "at 11° from [10−1]": 1.4, "at 7° from [101]": 5.9}, "electron_mass_within_layers_mₑ": 0.29, "electron_density_of_states_mass_mₑ": 0.91, "effective_density_of_conduction_states_at_300_K_per_cm3": 2.2e+19, "conduction_bottom_at": "zone-boundary point k = (0, 0, 0.5)", "distance_to_the_next_conduction_band_eV": 1.1, "hole_mass_mₑ": 0.6, "hole_masses_by_direction_mₑ": {"along c": 0.27, "along b": 1.3, "along a": 1.8}, "hole_mass_within_layers_mₑ": 1.5, "hole_density_of_states_mass_mₑ": 2.4, "effective_density_of_valence_states_at_300_K_per_cm3": 9.6e+19, "valence_top_at": "near k = (0, 0.1, 0)", "distance_to_the_next_valence_band_eV": 0.0}, "structure": {"cell": {"a": 6.214, "b": 3.538, "c": 5.781, "beta": 90.02}, "sites": [["Sc", "1a", 0, 0, 0], ["Ta", "1e", 0.5, 0.5, 0], ["S", "2m", 0.3451, 0, 0.2476], ["S", "2n", 0.1837, 0.5, 0.755]], "relaxed_in": "r²SCAN+rVV10", "starting_structure": "a calculated one from the Alexandria database"}, "ground_state": {"method": "r²SCAN+rVV10", "program": "dft", "energy_above_hull_meV_per_atom": 18, "magnetic_order": "none"}, "notes_on_the_results": {"notes": ["HSE06 puts the valence top at Γ, so the holes' masses may differ from these.", "The gap of these bands, 0.31 eV, is well under HSE06's with spin–orbit coupling, 0.69, so a light band's mass is probably too light.", "The remaining notes are on the crystal's structure and ground state.", "In r²SCAN+rVV10, a gap as narrow as this crystal's is often half the real one, or less."], "on_the_method": {"known_error": "These bands' gap is far from HSE06's, which our tests don't cover, and a light band's mass can then be off by a factor of two or more."}}, "run_times": {"this_property": ["r²SCAN+rVV10 single point with band energies, 2 runs (6 atoms, 168 k-points): 10 s (bands at 1 k-point) and 15 s (bands at 117 k-points) on 4 vCPUs (AMD EPYC).", "r²SCAN+rVV10 single point with band energies, 4 runs (6 atoms, 168 k-points): from 6 s (bands at 278 k-points) to 12 s (bands at 320 k-points) on 16 vCPUs (AMD EPYC), summing to 31 s.", "BoltzTraP2, band interpolation and Boltzmann transport (6 atoms, 4 bands, 611 irreducible k-points): 7 s on 4 vCPUs (Intel Xeon).", "Together these used 10 vCPU-minutes."]}}